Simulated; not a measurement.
{"title": "A matched pair for the selective deposition of HfO₂: Hf(NMe₂)₄, with hexyne as the inhibitor, on W(110) and on SiOCH", "precursor": "Hf(NMe₂)₄ [tetrakis(dimethylamido)hafnium]", "inhibitor": "hexyne [3-hexyne]", "co-reactant": "H₂O [water]", "series": ["Selective deposition: Hf(NMe₂)₄ [tetrakis(dimethylamido)hafnium], after each inhibitor, on two surfaces. The first is bare W(110), and the second is methylated amorphous SiO₂ (a model of SiOCH), with 2.8 Si–CH₃ and 1.4 OH per nm²", "Selective deposition: Hf(NMe₂)₄ [tetrakis(dimethylamido)hafnium], after hexyne [3-hexyne], on two surfaces. The first is bare W(110), and the second is each member in turn"], "method": "Plane-wave PAW DFT, on periodic slabs. Learned potentials quenched any glass and proposed the poses and paths, and r²SCAN+rVV10 refined the lowest, so it gives the structures, bond lengths and charges. The other functionals' energies are single points on those structures, with hybrids only where the slab has a gap. A lower pose or path may exist, and only a few sorts of first reaction were searched. On a layer those were up to three sorts at what is left of the surface, and one attack on the inhibitor.", "known_errors": "Such calculations failed our test of whether they predict a measured selectivity. A kinetic rule, which we fixed beforehand, turned their energies into a call of growth on one surface, on the other, or with no selectivity. It was right for 22 of 50 published cases (44%), where always saying “no selectivity” is right for 25. Of the 25 selective cases it got 6 and had 3 backwards, and it called 9 of the other 25 selective. Where all the functionals agreed it was right for 19 of 38. On 24 further cases it got 11, as does that same guess. This tests the slabs, the energies and that rule together, and says nothing of any one energy's accuracy. The simpler comparisons of rates that are given here weren't tested themselves, and neither they nor the methods' agreement should be read as a forecast of whether or where a film grows. Each surface is one small, ideal patch, which is taken to stay as it is. A rate is that of the most reactive site that was found, however scarce, so a face with few such sites can seem as reactive as one with many. Steps, grain boundaries, dirt, later reactions, the precursor's decomposition in the gas and the growth of nuclei are left out, so a ratio of first steps' rates isn't a film's selectivity. This method's transition states missed our check against measurements: r²SCAN+rVV10 put 18 of 19, mostly of small molecules on silicon and metals, lower against the gas than experiments do, and was off by 0.38 eV on average (76% of their mean size, or 3.7 decades in a rate at 250 °C), and rev-vdW-DF2 by 0.30 eV (59%). A second check judged r²SCAN+rVV10's mean errors by pass marks that we fixed beforehand. Its measurements are mostly of small molecules, and its desorptions mostly of weakly bound ones, near 200 K. The 55 free-energy barriers to desorption from metals were 22% off, mostly too high, which passes, but is no better than guessing one value for all (rev-vdW-DF2 was 30% off, mostly too low, and misses). Without Au and Ag r²SCAN+rVV10's error is 32%, which would miss. The 31 on bare oxides and graphite were 18% off, which passes (rev-vdW-DF2 was 29% off, and misses). The 20 prefactors of desorption were 1.5 decades off, mostly too high, which only just passes, but is no better than guessing one value for all. The 16 free-energy barriers to a first reaction on metals were 26% off, mostly too low, which misses (rev-vdW-DF2 was 26% off, mostly too low, and misses). The 14 free-energy barriers to a layer's decomposition on metals were 51% off, mostly too high, which misses, and is no better than guessing one value for all (rev-vdW-DF2 was 50% off, and misses). The worst was four times too high, in a perfect layer that left its fragments no free site, and 3 more layers gave no value. The 10 chances that a precursor reacts at a collision were 4.2 decades off, too high in 8, which misses, and is no better than guessing one value for all (rev-vdW-DF2 was 4.0 decades off, too high in 8, and misses). About half of those references are our estimates from the dose that saturates a face, whereas the calculation is for its best site. The 12 chances that H₂ or CH₄ reacts at a collision with a metal were 1.6 decades off, too high in 12, which passes (rev-vdW-DF2 was 1.0 decades off, too high in 10, and passes). The 43 full layers' densities were 27% off, which misses. On metals the outcome was right for 42 of 43 molecules that react on heating, and 18 of 27 that leave whole, which misses. Another 5 of its slowest cases hadn't ended. No rate was checked for a precursor of Mo, Ru or Hf, on a native oxide, or for any precursor on a layer. The SiOCH slab may not be in its lowest form. ", "definitions": "Energies are electronic ones, in eV, with no zero-point term. A binding energy, a top and a reaction energy count from the surface and the molecule apart, and are negative where they lie lower. A reaction's top is its highest saddle, or what stands in for one, and its products may lie higher still. Its barrier is that top above the whole molecule's bound state, as it's given. No barrier was searched between that state and the gas or a path's start, so the desorption barrier is taken as the binding's size. A reaction's values are those of the site where its path was followed, and its product may lie lower at another. A table of the fastest reaction's rates takes each method's own fastest at each temperature. But on a layer each reaction's way in from the gas was followed too, and gives the top where it's the harder step. A layer's loss counts from the intact layer, with any co-reactant apart. It's that of one of the better-held molecules, so a weaker one may go sooner, and the last ones later. A method that has no value for it is given r²SCAN+rVV10's in the fates. Those and the uptakes are a freshly dosed layer's, before any co-reactant. A star marks what is bound to the surface, and ·H a molecule or ligand that has taken up a hydrogen.", "rates": {"about": "Rates are by transition-state theory, from each named method's energies on r²SCAN+rVV10's structures, with a value for each temperature. The spread is the range of the methods' logarithms. rev-vdW-DF2 and optB88-vdW are close kin, so their agreement shows little. Gases are ideal, with their translation, rigid rotation, symmetry number and spin. Calculated vibrations are r²SCAN+rVV10's harmonic ones, of the whole molecule and of the surface's light atoms that it engages. A small imaginary one counts as real, and any under 50 cm⁻¹ is raised to that. Estimated vibrations come from a rule of ours, which turns a gas's rigid motions into soft vibrations and is fitted to calculated ones, so their prefactors are only typical ones. On 919 calculated states, most of them outside that fit, it misses the free energy's thermal part by 12% on average (about 13-fold in a rate at 280 °C), and by far more with bulky ligands, so it's shifted to match a like calculated state where there is one. For a bulky precursor that is bonded or reacting on an insulator's layer, that shift instead comes from fits of ours to how tightly its structure is held, made on about 4,000 calculated states. With each face left out in turn, they miss those states' thermal part by 5% on average (about threefold in a rate at 250 °C). They're less sure in the most crowded states, and at a top that is no saddle. On a conductor's layer the same fits are used, and are less sure, since they were made on insulators. They're corrected there by half of their mean miss on the clean face, for that precursor or else for others. Every site is taken to cover 0.2 nm², to match the calculated one, to ignore its neighbours and to trap each molecule that strikes it while it's empty. Desorption follows from that by detailed balance. “At once” marks a constant over kT/h, about 10¹³ s⁻¹, where this theory fails and no spread is given. A reaction's rate is how fast an unreacted site is converted for good, if that were its only reaction. A product can fall back until its by-product leaves, or until a further step uses it up, which is assumed to take a second. Only the time that a site spends unreacted is counted, so a rate can exceed that step's. A reaction with no barrier, whose product lies below the bound molecule, is taken straight from the gas, with no wait as that molecule, so its rate is an upper limit. A layer's group that leaves as a molecule counts as lost only once it's in the gas. An H atom that splits off an arriving molecule on a metal is assumed not to return. The rate includes the wait for a molecule, so it can't exceed the collisions, and methods that all reach that limit may still differ on the barrier. Tunnelling, other conformers and a weakly bound molecule's free gliding are left out, so the spread isn't the whole error. These are single steps on an ideal face, and not rates of growth.", "celsius": [150, 250, 350], "pressures_Pa": {"precursor": 10, "inhibitor": 100, "co-reactant": 100}}, "surfaces": {"W(110)": {"is": "bare W(110)", "work_function_eV": {"r²SCAN+rVV10": 4.99}}, "SiOCH": {"is": "methylated amorphous SiO₂ (a model of SiOCH), with 2.8 Si–CH₃ and 1.4 OH per nm²", "note": "This is one patch of 1.5 nm² of one glass, whose sites differ from each other and from other patches'. It has strained small rings, and hollows about 5 Å deep. Its methyls are all on top, where a real low-k film also has them inside, and often pores.", "slab's_band_edges_from_the_vacuum_eV": {"r²SCAN+rVV10": {"highest_filled": -7.73, "lowest_empty": -1.43}, "HSE06-D3(BJ)": {"highest_filled": -8.57, "lowest_empty": -1.24}}}}, "precursor_on_the_clean_surfaces": {"W(110)": {"cell": "1.13 nm², 64 atoms before the gas, 3×3 k-points and 510 eV", "whole_molecule": {"shortest_distances_Å": {"its Hf to the face's W": 2.97, "its N to the face's W": 2.3}, "its_most_stretched_bond": "Hf–N, by 7%", "bader_charge_of_the_bound_molecule_e": -0.37, "binding_energy_eV": {"r²SCAN+rVV10": -4.02, "rev-vdW-DF2": -3.41, "optB88-vdW": -3.36, "spread": "0.66 eV (16%)"}, "vibrations": "calculated", "desorption": {"log10_prefactor_per_second_at_250_C": 23.8, "log10_rate_constant_per_second": {"r²SCAN+rVV10": [-23.7, -14.6, -8.5], "rev-vdW-DF2": [-16.6, -8.8, -3.6], "optB88-vdW": [-15.9, -8.3, -3.2], "spread": [7.8, 6.3, 5.3]}}}, "fastest_reaction_by_r²SCAN+rVV10_at_250_C": {"equation": "Hf(NMe₂)₄ → C₈H₂₃HfN₄* + H*, by C–H scission", "sort": "scission of one of its C–H bonds", "lengths_at_its_top_Å": {"C–H, parting": 1.48}, "bader_charge_of_the_gas's_atoms_at_its_end_e": -1.24, "barrier_eV": {"r²SCAN+rVV10": 0.4, "rev-vdW-DF2": 0.37, "optB88-vdW": 0.44, "spread": "0.07 eV (18%)"}, "top_eV": {"r²SCAN+rVV10": -3.62, "rev-vdW-DF2": -3.04, "optB88-vdW": -2.92, "spread": "0.70 eV (19%)"}, "reaction_energy_eV": {"r²SCAN+rVV10": -4.89, "rev-vdW-DF2": -4.13, "optB88-vdW": -3.96, "spread": "0.93 eV (19%)"}, "vibrations": "calculated", "log10_prefactor_per_second_at_250_C": 13.2}, "log10_rate_of_the_fastest_reaction_per_site_per_second": {"r²SCAN+rVV10": [4.1, 4.1, 4.0], "rev-vdW-DF2": [4.1, 4.1, 4.0], "optB88-vdW": [4.1, 4.1, 4.0], "spread": [0.0, 0.0, 0.0]}, "other_reactions": [{"equation": "Hf(NMe₂)₄ → Hf(NMe₂)₃* + NMe₂*", "doubts": ["Some of these results are doubtful; see the notes after them."], "r²SCAN+rVV10": {"reaction_energy_eV": -4.24}, "notes_on_the_results": {"doubts": ["At 250 °C its product mostly falls back.", "One of its bonds parts where no saddle was located, so its saddle is that of another stage."]}}]}, "SiOCH": {"cell": "1.45 nm², 109 atoms before the gas, 1×1 k-points and 540 eV", "whole_molecule": {"shortest_distances_Å": {"its Hf to the face's O": 2.18, "its N to the face's Si": 1.95}, "its_most_stretched_bond": "Hf–N, by 14%", "bader_charge_of_the_bound_molecule_e": 0.03, "binding_energy_eV": {"r²SCAN+rVV10": -1.24, "rev-vdW-DF2": -1.01, "optB88-vdW": -1.37, "HSE06-D3(BJ)": -1.23, "ωB97M-V": -1.37, "spread": "0.36 eV (29%)"}, "vibrations": "calculated", "desorption": {"log10_prefactor_per_second_at_250_C": 22.2, "log10_rate_constant_per_second": {"r²SCAN+rVV10": [9.4, 11.9, "at once"], "rev-vdW-DF2": [12.1, "at once", "at once"], "optB88-vdW": [7.8, 10.5, 12.4], "HSE06-D3(BJ)": [9.4, 11.9, "at once"], "ωB97M-V": [7.8, 10.6, 12.5], "spread": [4.3, null, null]}}}, "fastest_reaction_by_r²SCAN+rVV10_at_250_C": {"equation": "O–H* + Hf(NMe₂)₄ → O–Hf(NMe₂)₃* + HNMe₂", "doubts": ["Some of these results are doubtful; see the notes after them."], "sort": "exchange of its NMe₂ with the face's O–H", "reaction_energy_with_the_by_product_in_the_gas_eV": {"r²SCAN+rVV10": -1.59, "rev-vdW-DF2": -1.5, "optB88-vdW": -1.76, "HSE06-D3(BJ)": -1.75, "ωB97M-V": -1.67, "spread": "0.26 eV (16%)"}, "desorption_barrier_of_the_by_product_eV": {"r²SCAN+rVV10": 0.82, "rev-vdW-DF2": 0.71, "optB88-vdW": 0.85, "HSE06-D3(BJ)": 0.75, "ωB97M-V": 0.87, "spread": "0.16 eV (20%)"}, "vibrations": "calculated", "notes_on_the_results": {"doubts": ["No barrier was found on the path to its product, so its rate is an upper limit."]}}, "log10_rate_of_the_fastest_reaction_per_site_per_second": {"r²SCAN+rVV10": [4.1, 4.1, 4.0], "rev-vdW-DF2": [4.1, 4.1, 4.0], "optB88-vdW": [4.1, 4.1, 4.0], "HSE06-D3(BJ)": [4.1, 4.1, 4.0], "ωB97M-V": [4.1, 4.1, 4.0], "spread": [0.0, 0.0, 0.0]}}}, "inhibitor_on_the_clean_surfaces": {"W(110)": {"cell": "1.13 nm², 64 atoms before the gas, 3×3 k-points and 510 eV", "whole_molecule": {"shortest_distances_Å": {"its C to the face's W": 2.14}, "its_most_stretched_bond": "C–C, by 18%", "bader_charge_of_the_bound_molecule_e": -1.23, "binding_energy_eV": {"r²SCAN+rVV10": -5.03, "rev-vdW-DF2": -4.49, "optB88-vdW": -4.3, "spread": "0.73 eV (15%)"}, "vibrations": "calculated", "desorption": {"log10_prefactor_per_second_at_250_C": 19.1, "log10_rate_constant_per_second": {"r²SCAN+rVV10": [-40.7, -29.2, -21.5], "rev-vdW-DF2": [-34.2, -24.0, -17.1], "optB88-vdW": [-31.9, -22.2, -15.6], "spread": [8.8, 7.0, 5.9]}}}, "fastest_reaction_by_r²SCAN+rVV10_at_250_C": {"equation": "hexyne → C₆H₉* + H*, by C–H scission", "doubts": ["Some of these results are doubtful; see the notes after them."], "sort": "scission of one of its C–H bonds", "lengths_at_its_top_Å": {"C–H, parting": 1.64}, "bader_charge_of_the_gas's_atoms_at_its_end_e": -1.89, "barrier_eV": {"r²SCAN+rVV10": 0.53, "rev-vdW-DF2": 0.49, "optB88-vdW": 0.55, "spread": "0.06 eV (11%)"}, "top_eV": {"r²SCAN+rVV10": -4.5, "rev-vdW-DF2": -3.99, "optB88-vdW": -3.75, "spread": "0.75 eV (17%)"}, "reaction_energy_eV": {"r²SCAN+rVV10": -5.15, "rev-vdW-DF2": -4.57, "optB88-vdW": -4.35, "spread": "0.80 eV (16%)"}, "vibrations": "calculated", "log10_prefactor_per_second_at_250_C": 13.4, "notes_on_the_results": {"doubts": ["By r²SCAN+rVV10 at 250 °C its H could return within a second, so its rate holds only if that H is carried off.", "Its reaction energy is that of a lower form of the product, to which no way was calculated."]}}, "log10_rate_of_the_fastest_reaction_per_site_per_second": {"r²SCAN+rVV10": [5.5, 5.4, 5.4], "rev-vdW-DF2": [5.5, 5.4, 5.4], "optB88-vdW": [5.5, 5.4, 5.4], "spread": [0.0, 0.0, 0.0]}}}, "inhibitor_layers": {"W(110)": {"form": "a layer of C₆H₉ from hexyne, held by C–W bonds (hexyne → C₆H₉* + ½ H₂)", "molecules_in_the_cell": 5, "molecules_per_nm2": 3.4, "height_Å": 4.8, "bonds_to_the_face": {"C–W": {"for_each_molecule": 7.0, "mean_Å": 2.26}}, "share_of_the_face_hidden_from_above": 0.96, "widest_opening_from_above_Å": 1.0, "widest_opening_with_one_missing_Å": 3.5, "energy_of_adding_the_first_eV": {"r²SCAN+rVV10": -4.07, "rev-vdW-DF2": -3.72, "optB88-vdW": -3.58, "spread": "0.49 eV (12%)"}, "loss_by_H₂O": {"equation": "C₆H₉* + H₂O → hexyne + OH*", "doubts": ["Some of these results are doubtful; see the notes after them."], "top_eV": {"rev-vdW-DF2": -0.11, "optB88-vdW": -0.09}, "note": "In r²SCAN+rVV10 its top is crossed far faster than this, and the rate is set by the escape of what leaves.", "reaction_energy_with_the_by_product_adsorbed_eV": {"rev-vdW-DF2": -1.01, "optB88-vdW": -1.09}, "reaction_energy_with_the_by_product_in_the_gas_eV": {"r²SCAN+rVV10": 2.38, "rev-vdW-DF2": 2.11, "optB88-vdW": 1.95, "spread": "0.43 eV (18%)"}, "vibrations": "calculated", "log10_rate_per_molecule_per_second": {"rev-vdW-DF2": [-16.5, -11.5, -8.2], "optB88-vdW": [-15.2, -10.1, -7.0]}, "notes_on_the_results": {"doubts": ["The layer is crowded, in that its weakest molecule gains 1.1 eV less than a lone one in r²SCAN+rVV10. Any one molecule's loss can relieve that, so a fast loss may only thin the layer."]}}}, "SiOCH": {"no_layer": "No layer was built, since by r²SCAN+rVV10 the whole molecule leaves within a second even at 100 °C, and no reaction that was found would leave a lasting product within an hour at 1 kPa and up to 400 °C."}}, "precursor_on_a_full_layer": {"W(110)": {"cell": "1.48 nm², with 159 atoms in the slab and its layer, 2×2 k-points and a cutoff of 510 eV", "not_searched": ["No attack on the inhibitor was searched, since none of the usual sorts suits it and this precursor."], "whole_molecule": {"shortest_distances_Å": {"its H to an inhibitor's H": 2.26}, "height_of_its_Hf_above_the_undisturbed_layer's_highest_heavy_atom_Å": 3.5, "bader_charge_of_the_bound_molecule_e": 0.02, "binding_energy_eV": {"r²SCAN+rVV10": -0.74, "rev-vdW-DF2": -0.62, "optB88-vdW": -0.92, "spread": "0.30 eV (41%)"}, "vibrations": "estimated", "desorption": {"log10_rate_constant_per_second": {"r²SCAN+rVV10": [11.6, "at once", "at once"], "rev-vdW-DF2": ["at once", "at once", "at once"], "optB88-vdW": [9.5, 11.4, 12.6]}}}, "fastest_reaction_by_r²SCAN+rVV10_at_250_C": {"equation": "Hf(NMe₂)₄ → C₈H₂₃HfN₄* + H*, by C–H scission", "doubts": ["Some of these results are doubtful; see the notes after them."], "sort": "scission of one of its C–H bonds", "lengths_at_its_top_Å": {"C–H, parting": 1.83}, "barrier_eV": {"r²SCAN+rVV10": 1.79, "rev-vdW-DF2": 1.81, "optB88-vdW": 1.8, "spread": "0.02 eV (1%)"}, "top_eV": {"r²SCAN+rVV10": 1.05, "rev-vdW-DF2": 1.19, "optB88-vdW": 0.89, "spread": "0.30 eV (29%)"}, "reaction_energy_eV": {"r²SCAN+rVV10": 0.12, "rev-vdW-DF2": 0.27, "optB88-vdW": 0.02, "spread": "0.25 eV (208%)"}, "vibrations": "estimated", "log10_prefactor_per_second_at_250_C": 11.0, "notes_on_the_results": {"doubts": ["By r²SCAN+rVV10 at 250 °C its H could return within a second, so its rate holds only if that H is carried off.", "Its saddle wasn't followed down to the reactants and the products.", "Its product has a HfC₈H₂₃N₄ with no bond to the face or the layer. Whether that would stay wasn't calculated."]}}, "log10_rate_of_the_fastest_reaction_per_site_per_second": {"r²SCAN+rVV10": [-15.5, -13.3, -11.9], "rev-vdW-DF2": [-17.1, -14.6, -13.0], "optB88-vdW": [-13.5, -11.8, -10.5], "spread": [3.6, 2.8, 2.5]}}}, "precursor_on_a_layer_with_one_molecule_missing": {"W(110)": {"cell": "1.48 nm², with 144 atoms in the slab and its layer, 2×2 k-points and a cutoff of 510 eV", "not_searched": ["No attack on the inhibitor was searched, since none of the usual sorts suits it and this precursor."], "whole_molecule": {"shortest_distances_Å": {"its H to the face's W": 3.13}, "height_of_its_Hf_above_the_undisturbed_layer's_highest_heavy_atom_Å": 2.3, "bader_charge_of_the_bound_molecule_e": 0.0, "binding_energy_eV": {"r²SCAN+rVV10": -0.89, "rev-vdW-DF2": -0.73, "optB88-vdW": -1.06, "spread": "0.33 eV (37%)"}, "vibrations": "estimated", "desorption": {"log10_prefactor_per_second_at_250_C": 19.1, "log10_rate_constant_per_second": {"r²SCAN+rVV10": [9.9, 11.6, 12.8], "rev-vdW-DF2": [11.8, "at once", "at once"], "optB88-vdW": [7.8, 10.0, 11.4], "spread": [4.0, null, null]}}}, "fastest_reaction_by_r²SCAN+rVV10_at_250_C": {"equation": "Hf(NMe₂)₄ → C₈H₂₃HfN₄* + H*, by C–H scission", "doubts": ["Some of these results are doubtful; see the notes after them."], "sort": "scission of one of its C–H bonds", "lengths_at_its_top_Å": {"C–H, parting": 1.57}, "barrier_eV": {"r²SCAN+rVV10": 0.71, "rev-vdW-DF2": 0.8, "optB88-vdW": 0.92, "spread": "0.21 eV (30%)"}, "top_eV": {"r²SCAN+rVV10": -0.18, "rev-vdW-DF2": 0.07, "optB88-vdW": -0.14, "spread": "0.25 eV (139%)"}, "vibrations": "estimated", "log10_prefactor_per_second_at_250_C": 11.3, "notes_on_the_results": {"doubts": ["By r²SCAN+rVV10 at 250 °C its H could return within a second, so its rate holds only if that H is carried off."]}}, "log10_rate_of_the_fastest_reaction_per_site_per_second": {"r²SCAN+rVV10": [-0.6, -1.3, -1.7], "rev-vdW-DF2": [-3.6, -3.7, -3.7], "optB88-vdW": [-1.0, -1.6, -1.9], "spread": [3.0, 2.4, 2.0]}, "other_reactions": [{"equation": "Hf(NMe₂)₄ → Hf(NMe₂)₃* + NMe₂*", "notes_on_the_results": {"doubts": ["At 250 °C its product mostly falls back."]}}]}}, "comparison": {"about": "These are calculated steps on ideal slabs, and no forecast of whether or where a film grows, even where the methods agree. A rule that we built on such steps called 22 of 50 published cases of selective deposition rightly (44%), where always saying “no selectivity” gets 25. What follows comes from the same states as the rates above. The precursor's uptake is how often an empty site gains it for at least a second. Where the bound molecule stays that long, every collision is assumed to count, less any that a calculated saddle before that state turns back. Otherwise it's the collisions times the chance of its likeliest reaction that leaves its central atom there. It has a range where a product can fall back or carry that atom off, or where the whole molecule, if it ignored its neighbours, would fill most sites but leaves within a second, as the further step that uses that state up takes a second or no time. Where r²SCAN+rVV10 has a by-product leave within that second, its calculated exit is the further step, and gives no range. By our own criterion the inhibitor stays where a lone molecule takes the layer's form within 100 s at 100 Pa, and then can't return to the gas within a second. A form that loses an H to a metal, or an acidic one to a bare metallic nitride's N or a metal's adsorbed O (whose hop to the metal is assumed), stays instead unless it's over 0.2 eV uphill in free energy, with that H adsorbed or gone as H₂ at 0.1 Pa, and always where we lack the H's energy. The layer is then taken to be complete, unless heat removes one of its molecules, or takes one over the top of a scission on a metal (other than a β hydrogen's), within a second, which may only thin it, and the precursor then has no rate. Nor has it where a form that wouldn't last crosses such a top, or loses one of two fragments other than H, sooner than it returns to the gas. Otherwise, where no form stays the surface is taken to be clean, though a few molecules may still break there, and where only another form does, whose layer wasn't calculated, the precursor has no rate. A layer is full by our own cut-off on what a further molecule gains, and a missing molecule's site is as it was before the inhibitor came. Further bonds, cross-links and reactions of a molecule's leftover ligands are left out, and only a few sorts of loss were searched. A form that has given off a by-product is assumed not to return, though on a hydroxylated oxide it might, by taking a neighbouring OH's proton.", "the_inhibitor's_fate": {"W(110)": {"note": "These leave out its decomposition, which has no calculated rate.", "r²SCAN+rVV10": ["stays unless it decomposes", "stays unless it decomposes", "stays unless it decomposes"], "rev-vdW-DF2": ["stays unless it decomposes", "stays unless it decomposes", "stays unless it decomposes"], "optB88-vdW": ["stays unless it decomposes", "stays unless it decomposes", "stays unless it decomposes"]}, "SiOCH": {"r²SCAN+rVV10": ["reacts too slowly to stay", "reacts too slowly to stay", "reacts too slowly to stay"], "rev-vdW-DF2": ["reacts too slowly to stay", "reacts too slowly to stay", "reacts too slowly to stay"], "optB88-vdW": ["reacts too slowly to stay", "reacts too slowly to stay", "reacts too slowly to stay"], "HSE06-D3(BJ)": ["reacts too slowly to stay", "reacts too slowly to stay", "reacts too slowly to stay"], "ωB97M-V": ["reacts too slowly to stay", "reacts too slowly to stay", "reacts too slowly to stay"]}}, "log10_of_the_precursor's_uptake_on_W(110)_over_that_on_SiOCH": {"without the inhibitor": {"r²SCAN+rVV10": [0.0, 0.0, 0.0], "rev-vdW-DF2": [0.0, 0.0, 0.0], "optB88-vdW": [0.0, 0.0, 0.0], "spread": [0.0, 0.0, 0.0]}}, "at_250_C": {"the inhibitor": "By r²SCAN+rVV10, on W(110) the inhibitor stays unless it decomposes, and on SiOCH it reacts too slowly to stay. On W(110) no rate is given for the layer's loss by heat.", "without the inhibitor": "By r²SCAN+rVV10, on W(110) the precursor binds by 4.0 eV and stays, and is assumed to be taken up at every collision, which is an upper limit, as any barrier on its way in is left out. On SiOCH the precursor is taken up by reacting (O–H* + Hf(NMe₂)₄ → O–Hf(NMe₂)₃* + HNMe₂), at about 10^4 s⁻¹. On SiOCH DFT didn't search for a barrier on the way to that path's start, so the rate may be too high. Its calculated uptake is within tenfold on the two by all 3 methods. It's over 1 s⁻¹ on both by all 3 methods."}}, "run_times": {"about": "Measured hours of all the calculations that this pair draws on, most of which other records share. A card is a GPU.", "programs": ["dft", "dft", "PET-MAD-S 1.6.0", "simple-dftd3 1.7"], "r²SCAN+rVV10": {"core_hours": 879.99}, "rev-vdW-DF2": {"core_hours": 95.55}, "optB88-vdW": {"core_hours": 96.35}, "HSE06-D3(BJ)": {"core_hours": 0.12, "card_hours": 0.05}, "ωB97M-V": {"core_hours": 0.41, "card_hours": 0.12}, "searches, and other runs": {"core_hours": 312.8, "card_hours": 0.18}}}